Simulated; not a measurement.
{"material": "amorphous SiO₂/largely crystalline HfO₂ with an oxide layer of 75% Ba and 25% Ca", "family": "dipole layers between amorphous silica and largely crystalline hafnia", "design": {"dopant": "Ca", "codopant": "Ba", "share": 75}, "added_cations_1e14_per_cm2": {"Ba": 5.44, "Ca": 1.81}, "method": "Learned potentials made this structure. NEP89 quenched the two films, and PET-MAD relaxed them, and then, with every mass set to 25 u, melted the middle of the stack at 5000 K, held it at 3200 K for 4.5 ps, cooled it to 1400 K in 9 ps and then to 100 K, and relaxed it. r²SCAN at 500 eV (PAW, Γ point, dipole correction) then relaxed it for up to 12 steps, towards 0.12 eV/Å. Atoms tagged 0 stayed where the potentials put them, and those tagged 2 moved as one body. The undoped stacks' and crystalline oxides' values were calculated beforehand in the DFT code, with the same PAW files. A threshold shift is the vacuum step of a blank, which is the same stack with a layer of HfO₂, less this stack's.", "check_against_measurements": "This method missed its check: for six elements, differences between mean shifts were 0.32 V off, where 0.25 was allowed and predicting no change gives 0.44. That supports a large change's direction, and not its size. The other quantities are unchecked. No measured shift was compared for Ba. No measured shift was compared for Ca.", "limits": "There is no silicon channel, gate metal or fixed charge, and the layer was put at the interface by hand. The potentials have no explicit long-range electrostatics. PET-MAD's energies favour large dipoles more than r²SCAN's do, so it probably exaggerates differences between layers. The slab's free faces can set its gap. The melt's height is fixed by an assumed volume for each oxide, which the added thickness mostly repeats.", "note": "This is one small glass. Its step scatters from glass to glass by 0.6 to 1.2 V, depending on the layer, so only the mean of many is a prediction. A state's shares are as the DFT code divides it among the atoms, and another division would give other shares.", "zero_of_the_shifts": "The blank only adds HfO₂ to HfO₂, which should shift nothing, yet its vacuum step lies 0.26 ± 0.05 V from that of the stack with no layer, for an unknown cause. So the zero of these shifts is unsure by about that much, and those from the blank were mostly more negative than the measured ones.", "threshold_shift_of_all_cells_V": {"mean": -1.33, "standard_error": 0.085, "cells": 128, "mean_from_the_stack_with_no_layer": -1.065}, "r2SCAN": {"vacuum_step_hafnia_less_silica_eV": -0.779, "slab_gap_eV": 3.804, "highest_filled_state_shares": {"O": 0.94, "Si": 0.0, "Hf": 0.03, "Ba": 0.01, "Ca": 0.02}, "lowest_empty_state_shares": {"O": 0.4, "Si": 0.0, "Hf": 0.58, "Ba": 0.01, "Ca": 0.0}, "threshold_shift_V": -0.609, "largest_force_left_eV_per_angstrom": 0.068, "dopants": {"Ba": {"effective_coordination_number": 5.09, "oxygen_bond_angstrom": 2.687, "share_of_its_oxygens_on_Si": 0.62, "share_of_its_oxygens_on_Hf": 0.38}, "Ca": {"effective_coordination_number": 5.63, "oxygen_bond_angstrom": 2.336, "share_of_its_oxygens_on_Si": 0.55, "share_of_its_oxygens_on_Hf": 0.45}}, "Si_O_Si_bridges": 46, "oxygens_on_one_Si": 6, "O_O_bonds": 0}, "structure_from_the_learned_potentials": {"cell_angstrom": [10.5, 10.5, 29.0], "elements": "O O O Si O O Si Si O O O O O O Si O O Si Si O O O Si O O Si Si Si Si O O O Si Si O O O O O O O O O Si O Si O O O O O O Si Si Si O Si O Si O Si O O Si O Si Si O O O O O O O Hf O O O Hf O O O Hf O O O O Hf Hf Hf O Hf Hf Hf O Hf Hf O Hf O Hf Hf O O O Hf Hf O O O O O Hf O O O Hf O O O Hf Hf O Hf O Hf Hf O O O O O O O O O Hf O O O O O O O Ba O Ba O Ba Ca O Ca O Ba Ba O O O Ba O", "tags": "0010101110110011100001100000111101010111100011001100110001111111000011002121222112111212221121211121112122122111121222122221211111122211222212121111111111111111", "positions_angstrom": [[1.993, 1.491, 8.758], [4.124, 2.274, 7.361], [1.768, 8.616, 12.206], [9.264, 4.665, 5.837], [8.5, 8.581, 9.726], [5.684, 2.677, 5.33], [4.714, 10.223, 9.496], [2.679, 3.968, 13.063], [8.157, 0.494, 10.298], [8.797, 4.752, 7.391], [7.477, 9.172, 12.04], [0.953, 5.822, 9.701], [2.145, 7.383, 7.821], [10.11, 0.345, 8.513], [6.63, 5.19, 10.622], [9.946, 9.783, 11.961], [3.542, 3.406, 9.648], [0.971, 0.713, 7.75], [4.201, 2.12, 5.755], [4.209, 0.537, 5.393], [8.827, 8.846, 5.846], [3.483, 2.92, 12.058], [8.718, 10.103, 9.072], [0.707, 1.694, 6.468], [6.186, 9.282, 5.826], [2.077, 8.446, 6.588], [9.853, 7.606, 6.156], [4.667, 9.713, 6.214], [4.656, 2.868, 10.867], [4.432, 8.188, 12.718], [5.994, 2.295, 11.774], [6.82, 4.844, 9.045], [0.854, 7.152, 8.786], [8.968, 3.349, 11.114], [7.365, 2.613, 7.46], [5.241, 4.529, 11.055], [4.688, 10.034, 7.802], [3.482, 9.617, 10.475], [10.385, 6.894, 11.852], [0.685, 8.404, 9.868], [3.275, 10.49, 13.06], [10.065, 7.369, 7.782], [2.804, 2.816, 5.182], [7.881, 3.848, 8.378], [4.745, 1.291, 9.963], [6.467, 2.098, 13.306], [1.689, 9.894, 7.193], [1.978, 3.761, 7.459], [10.348, 4.168, 11.425], [6.771, 6.807, 10.883], [3.549, 8.567, 5.913], [7.71, 10.076, 7.85], [3.328, 9.174, 12.102], [0.687, 5.544, 11.295], [2.926, 2.761, 8.328], [8.186, 3.61, 5.163], [1.425, 3.113, 6.074], [5.923, 9.199, 9.912], [8.423, 0.186, 11.891], [7.562, 0.739, 13.243], [7.118, 8.398, 10.638], [9.243, 1.944, 11.911], [5.297, 1.56, 14.289], [0.346, 8.436, 11.466], [9.304, 6.249, 5.42], [7.235, 2.443, 5.838], [7.643, 9.903, 6.239], [7.726, 0.898, 5.547], [8.812, 3.149, 9.515], [1.993, 5.23, 12.186], [0.268, 4.088, 5.503], [0.856, 7.983, 5.605], [8.353, 4.831, 23.784], [7.83, 4.47, 11.49], [1.809, 3.078, 23.408], [9.718, 3.17, 18.161], [8.351, 1.332, 23.78], [0.338, 10.08, 22.023], [9.724, 8.329, 22.309], [1.884, 2.329, 18.344], [3.993, 1.229, 20.139], [0.336, 3.081, 22.021], [5.402, 8.287, 17.75], [7.021, 1.475, 19.784], [9.543, 4.849, 20.154], [3.06, 10.086, 21.825], [4.248, 8.288, 20.147], [1.81, 10.079, 23.41], [1.81, 6.578, 23.404], [7.06, 6.579, 23.412], [7.013, 4.851, 20.024], [3.168, 3.136, 19.608], [4.476, 8.331, 22.306], [2.968, 9.846, 19.724], [3.104, 8.331, 23.776], [8.22, 10.238, 19.762], [8.23, 6.472, 19.749], [9.515, 6.58, 18.217], [7.057, 3.079, 23.409], [9.333, 10.092, 18.118], [8.196, 3.207, 19.591], [0.307, 4.975, 18.245], [0.661, 1.33, 23.836], [9.21, 8.368, 20.136], [3.104, 4.829, 23.774], [9.724, 1.329, 22.309], [0.17, 1.329, 18.121], [5.913, 8.333, 23.837], [5.586, 3.078, 22.018], [1.688, 8.236, 19.986], [9.577, 1.35, 20.11], [0.08, 1.233, 16.145], [5.576, 1.014, 18.441], [3.062, 6.581, 21.82], [5.812, 8.458, 15.836], [5.588, 6.581, 22.022], [4.471, 1.329, 22.309], [0.663, 4.832, 23.834], [7.154, 3.581, 17.916], [8.312, 10.08, 21.825], [7.059, 10.08, 23.408], [9.722, 4.83, 22.309], [8.354, 8.329, 23.782], [5.704, 5.004, 18.326], [0.663, 8.327, 23.835], [2.897, 6.585, 19.629], [0.27, 8.364, 18.331], [6.484, 0.937, 16.78], [4.132, 6.702, 17.996], [1.378, 10.208, 18.541], [6.717, 6.888, 18.486], [8.31, 6.58, 21.826], [0.338, 6.579, 22.015], [5.912, 4.829, 23.833], [4.615, 2.958, 18.162], [1.834, 4.735, 19.595], [4.475, 4.829, 22.304], [5.91, 1.329, 23.835], [3.057, 3.075, 21.821], [3.103, 1.331, 23.784], [4.302, 4.894, 20.064], [8.308, 3.083, 21.824], [1.538, 6.716, 18.067], [5.59, 10.08, 22.016], [2.692, 1.346, 15.398], [0.651, 4.803, 16.329], [2.09, 6.678, 15.591], [0.312, 8.486, 16.383], [9.729, 3.316, 14.946], [6.059, 3.007, 16.002], [7.199, 3.332, 14.047], [5.495, 9.805, 13.961], [5.66, 5.162, 16.362], [5.698, 6.011, 14.029], [8.709, 9.795, 15.735], [1.541, 2.957, 13.649], [4.137, 9.999, 17.998], [6.565, 9.592, 18.874], [1.484, 1.302, 11.496], [3.574, 4.651, 14.187]]}, "structure_after_r2SCAN": {"cell_angstrom": [10.5, 10.5, 29.0], "elements": "O O O Si O O Si Si O O O O O O Si O O Si Si O O O Si O O Si Si Si Si O O O Si Si O O O O O O O O O Si O Si O O O O O O Si Si Si O Si O Si O Si O O Si O Si Si O O O O O O O Hf O O O Hf O O O Hf O O O O Hf Hf Hf O Hf Hf Hf O Hf Hf O Hf O Hf Hf O O O Hf Hf O O O O O Hf O O O Hf O O O Hf Hf O Hf O Hf Hf O O O O O O O O O Hf O O O O O O O Ba O Ba O Ba Ca O Ca O Ba Ba O O O Ba O", "tags": "0010101110110011100001100000111101010111100011001100110001111111000011002121222112111212221121211121112122122111121222122221211111122211222212121111111111111111", "positions_angstrom": [[1.993, 1.491, 8.758], [4.124, 2.274, 7.361], [1.81, 8.667, 12.212], [9.264, 4.665, 5.837], [8.529, 8.583, 9.692], [5.684, 2.677, 5.33], [4.72, 10.228, 9.475], [2.823, 4.027, 12.963], [8.163, 0.504, 10.252], [8.797, 4.752, 7.391], [7.527, 9.174, 11.998], [0.937, 5.82, 9.686], [2.145, 7.383, 7.821], [10.11, 0.345, 8.513], [6.65, 5.225, 10.552], [9.988, 9.801, 11.922], [3.589, 3.44, 9.601], [0.971, 0.713, 7.75], [4.201, 2.12, 5.755], [4.209, 0.537, 5.393], [8.827, 8.846, 5.846], [3.588, 2.92, 11.996], [8.733, 10.103, 9.051], [0.707, 1.694, 6.468], [6.186, 9.282, 5.826], [2.077, 8.446, 6.588], [9.853, 7.606, 6.156], [4.667, 9.713, 6.214], [4.717, 2.886, 10.788], [4.458, 8.17, 12.676], [6.134, 2.327, 11.566], [6.798, 4.85, 8.983], [0.854, 7.152, 8.786], [9.014, 3.394, 11.094], [7.365, 2.613, 7.46], [5.276, 4.562, 11.014], [4.688, 10.034, 7.802], [3.5, 9.585, 10.424], [10.45, 6.917, 11.876], [0.713, 8.403, 9.864], [3.41, 10.522, 12.967], [10.065, 7.369, 7.782], [2.804, 2.816, 5.182], [7.881, 3.848, 8.378], [4.721, 1.291, 9.925], [6.603, 2.156, 13.105], [1.689, 9.894, 7.193], [1.978, 3.761, 7.459], [10.392, 4.199, 11.454], [6.767, 6.841, 10.812], [3.549, 8.567, 5.913], [7.71, 10.076, 7.85], [3.386, 9.185, 12.058], [0.734, 5.565, 11.291], [2.926, 2.761, 8.328], [8.186, 3.61, 5.163], [1.425, 3.113, 6.074], [5.952, 9.237, 9.895], [8.495, 0.206, 11.819], [7.625, 0.766, 13.124], [7.146, 8.421, 10.595], [9.305, 1.959, 11.83], [5.419, 1.679, 14.082], [0.401, 8.454, 11.461], [9.304, 6.249, 5.42], [7.235, 2.443, 5.838], [7.643, 9.903, 6.239], [7.726, 0.898, 5.547], [8.847, 3.182, 9.496], [2.095, 5.287, 12.108], [0.268, 4.088, 5.503], [0.856, 7.983, 5.605], [8.82, 4.935, 23.366], [7.9, 4.574, 11.39], [2.276, 3.182, 22.99], [10.145, 3.28, 17.751], [8.818, 1.435, 23.362], [0.804, 10.183, 21.605], [10.19, 8.432, 21.892], [2.292, 2.415, 17.962], [4.454, 1.331, 19.726], [0.802, 3.184, 21.603], [5.803, 8.374, 17.426], [7.471, 1.583, 19.378], [10.007, 4.963, 19.739], [3.527, 10.19, 21.407], [4.707, 8.409, 19.707], [2.276, 10.183, 22.992], [2.276, 6.681, 22.986], [7.527, 6.682, 22.994], [7.477, 4.959, 19.644], [3.607, 3.227, 19.195], [4.942, 8.435, 21.889], [3.405, 9.957, 19.309], [3.57, 8.435, 23.358], [8.643, 10.339, 19.371], [8.697, 6.581, 19.342], [9.934, 6.671, 17.782], [7.523, 3.182, 22.991], [9.749, 10.184, 17.742], [8.638, 3.316, 19.187], [0.753, 5.092, 17.841], [1.128, 1.434, 23.418], [9.675, 8.466, 19.722], [3.571, 4.932, 23.357], [10.19, 1.433, 21.891], [0.557, 1.41, 17.765], [6.379, 8.436, 23.419], [6.052, 3.182, 21.601], [2.141, 8.351, 19.586], [10.02, 1.449, 19.705], [0.398, 1.316, 15.811], [6.025, 1.105, 18.042], [3.529, 6.684, 21.403], [6.209, 8.531, 15.524], [6.055, 6.684, 21.604], [4.938, 1.432, 21.891], [1.129, 4.936, 23.416], [7.567, 3.68, 17.533], [8.778, 10.183, 21.408], [7.526, 10.183, 22.991], [10.188, 4.933, 21.891], [8.821, 8.433, 23.364], [6.156, 5.137, 17.983], [1.13, 8.43, 23.417], [3.322, 6.683, 19.227], [0.695, 8.471, 17.936], [6.945, 1.071, 16.389], [4.561, 6.78, 17.621], [1.816, 10.308, 18.112], [7.15, 7.005, 18.135], [8.777, 6.683, 21.408], [0.805, 6.682, 21.597], [6.378, 4.933, 23.416], [5.007, 3.039, 17.729], [2.297, 4.832, 19.173], [4.941, 4.933, 21.887], [6.376, 1.432, 23.417], [3.524, 3.178, 21.404], [3.569, 1.434, 23.367], [4.756, 4.98, 19.661], [8.774, 3.186, 21.407], [1.963, 6.83, 17.673], [6.057, 10.184, 21.598], [3.003, 1.592, 15.289], [1.04, 4.931, 15.933], [2.411, 6.862, 15.127], [0.673, 8.58, 15.996], [9.901, 3.438, 14.835], [6.297, 3.142, 15.702], [7.391, 3.392, 13.756], [5.654, 9.883, 13.786], [6.103, 5.302, 16.028], [5.956, 6.11, 13.744], [9.027, 9.879, 15.385], [1.669, 3.044, 13.539], [4.566, 10.12, 17.581], [6.99, 9.708, 18.488], [1.563, 1.337, 11.533], [3.796, 4.694, 14.026]]}, "run_times": ["melt and quench of 2 cells with the learned potential PET-MAD, 64 runs (160 atoms): 2,040 to 4,809 s each on 4 vCPUs (AMD EPYC, Intel Xeon).", "r²SCAN relaxation, 128 runs (160 atoms): 93 to 1,182 s each on 16 vCPUs (AMD EPYC, Intel Xeon).", "HSE06 single point, 4 runs (160 atoms): 399 to 710 s each on 16 vCPUs (AMD EPYC, Intel Xeon)."]}